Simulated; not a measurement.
{"formula": "Hf6ON", "space_group": "R-3", "property": "phonon spectrum", "method": {"name": "harmonic phonons by finite displacements in r²SCAN", "program": "The DFT code for the forces and phonopy 4.13 for the interpolation, with our own scripts for the force constants and sums", "known_error": "In our tests on crystals that r²SCAN makes metals without moments, the entropy at 298 K was typically 2% from the measured one and at worst 13% too low (13 crystals), the highest optical frequency at Γ, without any longitudinal shift, typically 4% and at worst 14% (14), and the zone's boundary wasn't tested."}, "notes": ["The force constants are from frozen waves at 4 distinct wavevectors, on a superlattice that is at least 11 Å across.", "The electrons are smeared by 0.15 eV, which weakens any anomaly that comes from the Fermi surface.", "The sums over the modes are given whether or not the crystal survives to each temperature, and leave out anharmonicity, thermal expansion and the electrons' part.", "The k-points can move a metal's low modes far: in our tests a denser mesh raised one by half in one metal, and made a large imaginary one real in another.", "An instability that the Fermi surface causes between the calculated wavevectors could be missed, as could a weak one to a uniform strain.", "The Debye temperature is that of a Debye spectrum with the same mean frequency, and can lie far from the usual one, which rests on the sound waves.", "The dispersion's lines are in the reciprocal axes of the conventional cell, and run from Γ up to the wave that doubles the primitive cell. A point with * is interpolated, which is least sure for the lowest branches, and can make a real mode imaginary.", "Wavevectors q are in the reciprocal axes of the conventional cell.", "The values leave out spin–orbit coupling."], "structure": {"cell": {"a": 5.56, "c": 15.46}, "sites": [["Hf", "18f", 0.0039, 0.344, 0.2496], ["O", "3a", 0, 0, 0], ["N", "3b", 0, 0, 0.5]], "relaxed_in": "r²SCAN", "starting_structure": "a calculated one from the Open Quantum Materials Database"}, "values": {"has_imaginary_modes": false, "highest_frequency_cm-1": 548, "optical_frequencies_at_gamma_cm-1": [92, 92, 107, 107, 124, 124, 125, 144, 149, 149, 153, 159, 159, 170, 208, 416, 416, 435, 520, 520, 534], "frequencies_at_zone_boundary_cm-1": {"q = (0, 1/2, 1)": [72, 78, 85, 105, 111, 113, 116, 121, 122, 122, 126, 134, 147, 152, 155, 160, 168, 187, 408, 411, 439, 511, 515, 544], "q = (0, 0, 3/2)": [74, 74, 76, 76, 118, 118, 119, 119, 121, 126, 139, 144, 144, 144, 148, 148, 190, 197, 415, 415, 447, 514, 514, 548], "q = (1/2, 0, 1/2)": [81, 83, 89, 93, 108, 109, 120, 124, 125, 127, 132, 133, 143, 144, 153, 157, 177, 184, 410, 417, 436, 508, 513, 538]}, "dispersion_cm-1": {"(ζ, 0, 0)": {"ζ = 0": [0, 0, 0, 92, 92, 107, 107, 124, 124, 125, 144, 149, 149, 153, 159, 159, 170, 208, 416, 416, 435, 520, 520, 534], "ζ = 3/8*": [62, 62, 88, 96, 99, 113, 120, 127, 128, 131, 132, 134, 135, 152, 154, 163, 169, 191, 411, 416, 436, 512, 514, 537], "ζ = 3/4*": [69, 70, 96, 98, 106, 108, 113, 116, 122, 127, 130, 137, 145, 147, 156, 159, 180, 195, 413, 415, 440, 512, 516, 542], "ζ = 9/8*": [56, 60, 89, 92, 100, 109, 114, 123, 126, 129, 134, 137, 142, 146, 156, 160, 182, 200, 414, 415, 443, 514, 516, 544], "ζ = 3/2": [72, 78, 85, 105, 111, 113, 116, 121, 122, 122, 126, 134, 147, 152, 155, 160, 168, 187, 408, 411, 439, 511, 515, 544]}, "(ζ, ζ, 0)": {"ζ = 0": [0, 0, 0, 92, 92, 107, 107, 124, 124, 125, 144, 149, 149, 153, 159, 159, 170, 208, 416, 416, 435, 520, 520, 534], "ζ = 1/6*": [42, 53, 78, 98, 99, 109, 113, 126, 129, 130, 134, 137, 139, 154, 156, 166, 166, 196, 413, 416, 435, 514, 516, 535], "ζ = 1/4*": [62, 75, 95, 101, 103, 111, 119, 124, 127, 129, 134, 134, 135, 148, 153, 161, 171, 187, 411, 416, 434, 513, 513, 536], "ζ = 1/3*": [79, 88, 90, 101, 105, 113, 116, 122, 123, 129, 133, 138, 140, 141, 154, 159, 174, 182, 411, 415, 434, 512, 515, 537], "ζ = 1/2": [72, 78, 85, 105, 111, 113, 116, 121, 122, 122, 126, 134, 147, 152, 155, 160, 168, 187, 408, 411, 439, 511, 515, 544]}, "(0, 0, ζ)": {"ζ = 0": [0, 0, 0, 92, 92, 107, 107, 124, 124, 125, 144, 149, 149, 153, 159, 159, 170, 208, 416, 416, 435, 520, 520, 534], "ζ = 3/8*": [21, 21, 41, 92, 92, 108, 108, 125, 125, 126, 143, 144, 144, 153, 161, 161, 173, 207, 416, 416, 437, 519, 519, 536], "ζ = 3/4*": [42, 42, 78, 91, 91, 111, 111, 127, 127, 130, 135, 135, 141, 150, 161, 161, 179, 205, 416, 416, 441, 517, 517, 541], "ζ = 9/8*": [60, 60, 85, 85, 106, 114, 114, 125, 125, 130, 136, 136, 139, 146, 155, 155, 186, 201, 416, 416, 445, 515, 515, 546], "ζ = 3/2": [74, 74, 76, 76, 118, 118, 119, 119, 121, 126, 139, 144, 144, 144, 148, 148, 190, 197, 415, 415, 447, 514, 514, 548]}}, "density_of_states": {"bin_width_cm-1": 40, "percent_of_modes": [1, 6, 24, 34, 10, 0, 0, 0, 0, 0, 12, 1, 8, 4]}, "mean_frequency_cm-1": 212, "mean_frequency_by_element_cm-1": {"Hf": 128, "O": 415, "N": 512}, "debye_temperature_of_the_mean_frequency_K": 407, "widest_gap_cm-1": 200, "branch_groups": [{"branches": 18, "range_cm-1": [0, 208], "kinetic_energy_percent": {"Hf": 99}}, {"branches": 2, "range_cm-1": [408, 417], "kinetic_energy_percent": {"O": 96}}, {"branches": 1, "range_cm-1": [434, 447], "kinetic_energy_percent": {"O": 97}}, {"branches": 2, "range_cm-1": [508, 520], "kinetic_energy_percent": {"N": 96}}, {"branches": 1, "range_cm-1": [534, 548], "kinetic_energy_percent": {"N": 98}}], "zero_point_energy_meV_per_atom": 39.5, "vibrational_free_energy_meV_per_atom": {"50 K": 39, "100 K": 35, "200 K": 17, "298 K": -11, "600 K": -137, "1000 K": -364}, "vibrational_entropy_J_per_K_mol_atoms": {"50 K": 3.2, "100 K": 10.9, "200 K": 23.0, "298 K": 31.5, "600 K": 47.8, "1000 K": 60.3}, "isochoric_heat_capacity_J_per_K_mol_atoms": {"50 K": 7.4, "100 K": 14.6, "200 K": 20.0, "298 K": 22.2, "600 K": 24.2, "1000 K": 24.7}, "isochoric_specific_heat_at_298_K_J_per_g_K": 0.162, "mean_on_site_force_constant_N_per_m": {"Hf": 195, "O": 165, "N": 220}, "rms_displacement_along_one_axis_at_298_K_Å": {"Hf": 0.061, "O": 0.069, "N": 0.066}, "rms_displacement_along_one_axis_at_0_K_Å": {"Hf": 0.029, "O": 0.052, "N": 0.05}, "rms_displacement_by_axis_at_298_K_Å": {"Hf": {"c": 0.061, "perpendicular to c": 0.061}, "O": {"c": 0.066, "perpendicular to c": 0.07}, "N": {"c": 0.063, "perpendicular to c": 0.067}}}, "ground_state": {"method": "r²SCAN", "program": "dft", "energy_above_hull_meV_per_atom": 4, "magnetic_order": "none"}, "notes_on_the_results": {"notes": ["The zone's boundary is listed only where a wave doubles the cell. The softest mode there has 98% of its kinetic energy on Hf. Hf moves furthest."]}, "run_times": {"this_property": ["r²SCAN single point (8 atoms, 784 k-points): 78 s on 4 vCPUs (Intel Xeon).", "r²SCAN single point, 41 runs: from 32 s (8 atoms, 784 k-points) to 4.5 min (16 atoms, 392 k-points) on 16 vCPUs, summing to 86 min.", "phonopy, phonon spectrum and thermal properties from given force constants (8 atoms): 2 s on 4 vCPUs (Intel Xeon).", "phonopy, phonon density of states from given force constants (8 atoms): 2 s on 4 vCPUs (Intel Xeon).", "phonopy, phonon dispersion from given force constants (8 atoms): 1 s on 4 vCPUs (Intel Xeon).", "Together these used 23 vCPU-hours."]}}